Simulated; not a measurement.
{"formula": "TeO2", "space_group": "Pmc2_1", "property": "band gap", "method": {"name": "HSE06, without phonons or spin–orbit coupling, but for the values that name the coupling", "program": "dft"}, "notes": ["The change that spin–orbit coupling makes to the gap is from HSE06 made self-consistent with it.", "Coordinates of k are in the reciprocal axes of the conventional cell."], "structure": {"cell": {"a": 5.342, "b": 4.349, "c": 7.773}, "sites": [["Te", "2a", 0, 0.1172, 0], ["Te", "2b", 0.5, 0.2818, 0.3622], ["O", "2a", 0, 0.2174, 0.2323], ["O", "2b", 0.5, 0.3068, 0.921], ["O", "4c", 0.2494, 0.2017, 0.5375]], "relaxed_in": "r²SCAN+rVV10", "starting_structure": "a calculated one from the Alexandria database"}, "values": {"band_gap_eV": 4.31, "gap_type": "direct", "valence_top_at": "zone-boundary point k = (0.5, 0, 0)", "conduction_bottom_at": "zone-boundary point k = (0.5, 0, 0)", "least_direct_gap_eV": 4.31, "band_gap_with_spin_orbit_eV": 4.27, "gap_type_with_spin_orbit": "indirect, but nearly direct", "least_direct_gap_with_spin_orbit_eV": 4.29}, "measured": ["Measured on TeO2 (α, P41212): optical gap 3.75 eV.", "Measured on TeO2 (P41212): optical gap 3.5 eV.", "Measured on TeO2 (amorphous): optical gap 3.79 eV (UV optical absorption).", "Measured on TeO2 (alpha-TeO2 (paratellurite), P41212): smallest direct gap 3.79 eV (powder, diffuse reflectance spectroscopy)."], "ground_state": {"method": "r²SCAN+rVV10", "program": "dft", "energy_above_hull_meV_per_atom": 41, "band_gap_eV": 3.5, "band_gap_with_spin_orbit_eV": 3.45, "magnetic_order": "none"}, "notes_on_the_results": {"notes": ["The valence bands are as high at a point near k = (0.5, 0.14, 0), to within 0.01 eV.", "The remaining notes are on the crystal's structure and ground state.", "The crystal lies 41 meV per atom above another structure of this formula, a measured one (COD 1530871) in space group P4_32_12, whose strongest bonds, judged by their lengths, form a three-dimensional network."], "on_the_method": {"known_error": "In our tests on crystals other than halides to which it gave 4 to 6 eV, HSE06 missed 14 measured band gaps by 0.4 eV on average, nearly always too narrow, and 28 edges of absorption by as much, either way."}}, "run_times": {"this_property": ["HSE06 single point with band energies, 2 runs (12 atoms): 11 s (24 k-points, bands at 2 k-points) and 20 s (32 k-points, bands at 3 k-points) on 16 vCPUs (AMD EPYC).", "HSE06+SOC single point with band energies (12 atoms, 24 k-points, bands at 2 k-points): 69 s on 16 vCPUs (AMD EPYC).", "Together these used 27 vCPU-minutes."]}}